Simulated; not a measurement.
{"formula": "Hg2PCl2", "space_group": "C2/m", "property": "electronic permittivity and Born charges", "method": {"name": "HSE06 perturbation theory, with the ions held, on the structure from r²SCAN+rVV10", "program": "dft", "known_error": "In our tests of HSE06 on 19 crystals without moments, the electronic permittivity was typically 2% from the measured one, and at worst 35% too low."}, "notes": ["The indices and the reflectance, at normal incidence, hold well below the gap and above the vibrations, and the polarisability is by Clausius and Mossotti's relation. A single permittivity is a mean over directions, and the single index and the reflectance follow from the mean electronic permittivity. The principal indices are listed lowest first, and the birefringence is their spread.", "Tensors have x along a and y in the plane of a and b, and a Born tensor is that of the atom at its site's listed position, with a row for each direction of the field. An element's sites are numbered in the structure's order.", "The structure's stability wasn't tested in HSE06.", "The values leave out spin–orbit coupling.", "The remaining notes are on the crystal's structure and ground state.", "The gap in r²SCAN+rVV10 is typically 20 to 30% too narrow, by our tests."], "values": {"electronic_permittivity": 5.85, "refractive_index": 2.42, "principal_refractive_indices": [2.349, 2.435, 2.469], "birefringence": 0.121, "reflectance_below_the_gap": 0.172, "electronic_polarisability_Å3_per_formula_unit": 17.4, "electronic_permittivity_tensor": [[5.72, 0, -0.28], [0, 5.93, 0], [-0.28, 0, 5.9]], "born_charges_e": [{"site": "Hg1", "mean": 1.61, "tensor": [[1.39, 0.39, -0.23], [0.33, 2.08, -0.17], [-0.23, -0.1, 1.36]]}, {"site": "Hg2", "mean": 2.27, "tensor": [[2.38, 0, -0.07], [0, 1.89, 0], [-0.21, 0, 2.54]]}, {"site": "P", "mean": -0.43, "tensor": [[-0.14, 0, 0.36], [0, -0.94, 0], [0.31, 0, -0.21]]}, {"site": "Cl1", "mean": -1.84, "tensor": [[-2.19, 0, 0.11], [0, -1.8, 0], [0.09, 0, -1.53]]}, {"site": "Cl2", "mean": -1.61, "tensor": [[-1.44, 0, -0.17], [0, -1.23, 0], [0.04, 0, -2.15]]}]}, "structure": {"cell": {"a": 8.66, "b": 7.97, "c": 7.685, "beta": 117.33}, "sites": [["Hg", "4e", 0.25, 0.25, 0], ["Hg", "4i", 0.2164, 0, 0.4281], ["P", "4i", 0.141, 0, 0.0858], ["Cl", "4h", 0, 0.2243, 0.5], ["Cl", "4i", 0.3946, 0, 0.7807]], "relaxed_in": "r²SCAN+rVV10", "starting_structure": "a calculated one from the Materials Project"}, "ground_state": {"method": "r²SCAN+rVV10", "program": "dft", "energy_above_hull_meV_per_atom": 0, "magnetic_order": "none"}, "run_times": {"this_property": ["HSE06 single point (10 atoms, 18 k-points): 10 s on 16 vCPUs (AMD EPYC).", "HSE06 DFPT permittivity and Born charges with their ground state (10 atoms, 18 k-points, 32-point k-mesh for the field's response in a reduced basis, 384-point k-mesh for the sum of the electric susceptibility, 2×2×2 k-mesh for the exact exchange in that response): 8.8 min on 32 vCPUs (AMD EPYC).", "Together these used 4.7 vCPU-hours."]}}